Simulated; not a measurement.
{"subject": "A step of wet etching: the Si–F bond of Si(SiH₃)₃–F, attacked in water by H₃O⁺ (hydrolysis), with 2 further water molecules", "context": "The cluster is a free molecule that stands for one site of silicon after a halogen's etch, with no lattice to hold it. The etchant is met in acid baths. Clusters and etchants are crossed systematically, so this needn't be a workable etch, and one step's rate isn't a film's etch rate.", "cluster_smiles": "[SiH3][Si:1]([SiH3])([SiH3])[F:2]", "etchant_smiles": "[OH3+:3]", "numbered_atoms": "1 is the centre, 2 leaves it, and 3 or an atom like it attacks. Protons on N, O, S and halogens are free to move, so the names are of the starting forms.", "total_charge": 1, "method": {"search": "A learned potential (OrbMol-v2), with a correction for the solvent that we fitted to DFT, searched at random for the complexes, intermediates and saddles, with protons passing directly or by way of the other molecules. It kept only paths on which the named etchant breaks the named bond, though a water may bind the centre too, and which leave the cluster's other bonds whole. So an attack by another of the molecules, on another bond or on a capping group may be faster. Most of that search ran on a quicker network that we taught to copy the potential, which then refined the lowest. All structures are closed shells, so no path by way of radicals, or of the solid's own electrons and holes, was searched.", "structures_and_vibrations": "B3LYP-D4 in PySCF, in a C-PCM continuum of water with SMD's radii (but at least 2 Å for metals), then converged the lowest candidates, followed each saddle downhill to both its ends by relaxations in short steps, and gave the vibrations, by differences of its forces. Its basis is def2-SVP on H to F, and def2-TZVP on heavier atoms without the main groups' f functions, with diffuse functions on N, chalcogens and halogens. Every structure, vibration and energy here is from DFT or beyond. ", "energies": "Final energies are single points by PySCF, in the def2-TZVPD basis with density fitting, in SMD's continuum of water at 25 °C, with SMD18's radii for Br and I and at least 2 Å for each metal. Elements past Kr have def2's scalar-relativistic core potentials, and there is no other relativity, no spin–orbit coupling and no counterpoise correction. The second continuum is C-PCM, with 1.2 times the van der Waals radii (1.32 Å for H, and at least 2.4 Å for metals) and no surface tensions. The values in a vacuum are on the same structures. There most ions with two or more negative charges don't bind their last electrons, which only the basis holds in. CCSD(T) is a composite estimate of its basis limit in a vacuum, with ωB97M-V's solvation energy added: Hartree–Fock in quadruple zeta, MP2's correlation extrapolated from triple and quadruple zeta (both by PySCF), and Psi4's DLPNO-CCSD(T) less its local MP2 in triple zeta, with its normal cut-offs, but for a tight one on pairs and looser ones on triples. The bases are jun-cc-pV(n+d)Z for H, B to F and Al to Cl, cc-pwCVnZ for the d block, and aug-cc-pwCVnZ less its highest diffuse shell for the heavier p block, with core potentials from Cu on. The d block's outer cores and the heavier p block's d shells are correlated, and other cores are frozen. On 14 small reactions of ours, the local approximation was 0.014 eV (0.6% of their mean size) from canonical CCSD(T) on average, and at most 0.04 eV (3%), and bound every complex a little too weakly.", "charges_and_bond_orders": "Charges, Wiberg's bond orders (both in intrinsic atomic orbitals) and frontier levels are ωB97M-V's in SMD. Atoms are numbered by their lines in that point's own structure, and angles are in degrees.", "free_energies": "A free energy adds to each method's energy the zero-point and thermal terms of a rigid rotor and harmonic oscillator, with Grimme's free-rotor entropy for soft modes, at 1 mol/L. Each state is the lowest arrangement that was found for it, with no symmetry number or entropy of conformers, so values are for one bond. Changes of conformer and of hydrogen bonds, the moves of protons away from an intermediate's centre or within the reactants' and products' complexes, and a metal's uptake of water are all taken to be fast.", "barriers_and_rates": "The barrier is the largest rise in free energy along the path, from the separate reactants, their complex, or any intermediate that is reached before that rise's top. B3LYP-D4, with estimated thermal terms, judges which minima off the path are so reached. But where such a minimum seemed deep enough to raise the barrier, and its way in lay within about 30 kJ/mol of that top, ωB97M-V at 25 °C settles it for all methods. Every method's barrier is along the path that is lowest by ωB97M-V, which needn't be its own lowest. Rates are Eyring's, with no tunnelling or recrossing. The continuum is that of pure water at 25 °C at every temperature, which is a rough stand-in for a hot or concentrated bath, and its own entropy is counted in the energy. Bringing molecules together costs a gas's entropy here, so a barrier from the separate reactants probably grows too fast with temperature, by roughly 15 kJ/mol in 100 K, and these rates give no reliable activation energy."}, "known_errors": "These calculations missed their check against measurements, in every method. On 31 measured rates of molecules in water, ωB97M-V's barriers are 13 kJ/mol (17%) off on average, which is over a hundredfold in rate. It orders 49 of 53 clearly different pairs of molecules' rates rightly, but its differences are about as far off as the measured ones are large. Against 19 etch rates of Si, Ge and their compounds, each taken as one site's barrier, it's 27 kJ/mol (30%) off, and orders only 16 of 21 clear pairs rightly, so it doesn't predict selectivities. Its 22 activation energies are 30 kJ/mol (51%) too low on average. No molecule tested an oxidation, fluoride's attack on Si, or any bond of Si or Ge but Si–O, and nothing tested HfO₂, ZrO₂, a low-k film or any III–V compound but AlN. H₃O⁺ has to stay beside the bond, and one of its own few waters attacks, so its barrier is probably higher than in a bath. Water's own path also runs in such a bath, so a barrier above water's doesn't mean that this etchant slows the step. In our own tests, three new searches in place of the one, with an earlier and less thorough way of following them up, moved 102 barriers by 4 kJ/mol (6%) on average, 13 of them by over 10, and by at most 26. Converging and vibrating the structures again in a triple-zeta basis on every atom moved 21 smaller cases' barriers by 1.2 kJ/mol (1.4%) on average, and by at most 4. The forces leave out the grid's response. Adding it, on a finer grid, moved 34 structures' free energies by 0.3 kJ/mol on average (0.4% of a typical barrier), and by at most 3.", "separate_reactants": {"about": "The zero of every level is the cluster alone at 1 mol/L, and the etchant together with its waters at 1 mol/L, each in the continuum.", "cluster": {"centre": "Si2", "centre's_charge": 0.55, "centre's_neighbours": [{"atoms": "Si2–F1", "group": "F, which leaves", "length_ang": 1.655, "bond_order": 0.59, "charge": -0.59, "hydrogen_bonds_accepted": 0}, {"atoms": "Si2–Si3", "group": "SiH₃", "length_ang": 2.353, "bond_order": 0.97, "charge": 0.38, "angle_from_the_leaving_atom": 108}, {"atoms": "Si2–Si4", "group": "SiH₃", "length_ang": 2.353, "bond_order": 0.97, "charge": 0.38, "angle_from_the_leaving_atom": 108}, {"atoms": "Si2–Si5", "group": "SiH₃", "length_ang": 2.353, "bond_order": 0.97, "charge": 0.38, "angle_from_the_leaving_atom": 108}], "highest_filled_eV": -9.659, "lowest_empty_eV": 0.557}, "etchant_with_its_waters": {"molecules": "H₃O⁺ + 2 H₂O", "highest_filled_eV": -12.399}}, "mechanism": "direct: no adduct of the new group was found to lie on the path", "lowest_path_found": [{"point": "the reactants' complex", "molecules": "Si₄H₉F + H₃O⁺ + 2 H₂O", "energy_without_thermal_terms_by_ωB97M-V_kJ_per_mol": -20.1, "centre": "Si2", "centre's_charge": 0.51, "centre's_neighbours": [{"atoms": "Si2–F5", "group": "F, which leaves", "length_ang": 1.675, "bond_order": 0.56, "charge": -0.57, "hydrogen_bonds_accepted": 1}, {"atoms": "Si2–Si1", "group": "SiH₃", "length_ang": 2.355, "bond_order": 0.97, "charge": 0.38, "angle_from_the_leaving_atom": 107}, {"atoms": "Si2–Si3", "group": "SiH₃", "length_ang": 2.354, "bond_order": 0.97, "charge": 0.39, "angle_from_the_leaving_atom": 107}, {"atoms": "Si2–Si4", "group": "SiH₃", "length_ang": 2.353, "bond_order": 0.97, "charge": 0.4, "angle_from_the_leaving_atom": 107}], "imaginary_modes_counted_as_real_per_cm": ["27i"]}, {"point": "saddle 1", "what": "Between the two ends of its descents, Si2–O7 forms, Si2–F5 breaks and H19 moves from O6 to F5.", "unstable_mode_per_cm": "170i", "that_mode_mostly_changes": ["Si2–F5", "F5–H19", "O6–H19"], "free_energy_at_25_C_kJ_per_mol": {"ωB97M-V": 76.3, "PBE0-D3(BJ)": 81.1, "r²SCAN-D4": 81.8, "LC-ωPBE-D3(BJ)": 75.3, "CCSD(T)": 89.3, "ωB97M-V in C-PCM": 82.1}, "energy_without_thermal_terms_by_ωB97M-V_kJ_per_mol": 26.4, "centre": "Si2", "centre's_charge": 0.42, "centre's_neighbours": [{"atoms": "Si2–F5", "group": "F, which leaves", "length_ang": 2.14, "bond_order": 0.21, "charge": -0.57, "hydrogen_bonds_accepted": 1}, {"atoms": "Si2–Si1", "group": "SiH₃", "length_ang": 2.346, "bond_order": 0.98, "charge": 0.43, "angle_from_the_leaving_atom": 85}, {"atoms": "Si2–Si3", "group": "SiH₃", "length_ang": 2.347, "bond_order": 0.97, "charge": 0.41, "angle_from_the_leaving_atom": 84}, {"atoms": "Si2–Si4", "group": "SiH₃", "length_ang": 2.345, "bond_order": 0.97, "charge": 0.43, "angle_from_the_leaving_atom": 81}, {"atoms": "Si2–O7", "group": "OH₂", "length_ang": 1.909, "bond_order": 0.44, "charge": -0.7, "hydrogen_bonds_accepted": 0, "angle_from_the_leaving_atom": 177}], "other_changing_bonds": [{"atoms": "F5–H19", "length_ang": 1.201, "bond_order": 0.35}, {"atoms": "O6–H19", "length_ang": 1.151, "bond_order": 0.47}]}, {"point": "the products' complex", "molecules": "Si₄H₁₀O + HF + H₃O⁺ + H₂O", "energy_without_thermal_terms_by_ωB97M-V_kJ_per_mol": 13.8, "centre": "Si2", "centre's_charge": 0.44, "centre's_neighbours": [{"atoms": "Si2–F5", "group": "FH, which leaves", "length_ang": 5.018, "bond_order": 0, "charge": -0.55, "hydrogen_bonds_accepted": 1}, {"atoms": "Si2–Si1", "group": "SiH₃", "length_ang": 2.353, "bond_order": 0.97, "charge": 0.39}, {"atoms": "Si2–Si3", "group": "SiH₃", "length_ang": 2.353, "bond_order": 0.97, "charge": 0.39}, {"atoms": "Si2–Si4", "group": "SiH₃", "length_ang": 2.35, "bond_order": 0.98, "charge": 0.4}, {"atoms": "Si2–O8", "group": "OH", "length_ang": 1.725, "bond_order": 0.67, "charge": -0.81, "hydrogen_bonds_accepted": 2}]}], "barrier": {"range_over_the_methods_kJ_per_mol": 14.0, "that_range_as_percent_of_ωB97M-V's_barrier": 18, "by_ωB97M-V_it_runs": "from the separate reactants to saddle 1", "its_parts_by_ωB97M-V_kJ_per_mol": {"energy_in_a_vacuum": -1.5, "the_continuum": 27.9, "zero_point_energy": 1.3, "thermal_enthalpy": 0.6, "minus_T_times_entropy": 48.1}, "the_same_rise_by_the_structures'_B3LYP-D4_kJ_per_mol": 83.2}, "rates": [{"celsius": 25, "barrier_by_ωB97M-V_kJ_per_mol": 76.3, "log10_of_the_rate_per_second_with_1_mol_per_L_of_etchant": {"ωB97M-V": -0.6, "PBE0-D3(BJ)": -1.4, "r²SCAN-D4": -1.5, "LC-ωPBE-D3(BJ)": -0.4, "CCSD(T)": -2.8, "ωB97M-V in C-PCM": -1.6}, "log10_of_the_dilute_rate_constant_from_the_separate_reactants_by_ωB97M-V_L_per_mol_s": -0.6}, {"celsius": 80, "barrier_by_ωB97M-V_kJ_per_mol": 85.7, "log10_of_the_rate_per_second_with_1_mol_per_L_of_etchant": {"ωB97M-V": 0.2, "PBE0-D3(BJ)": -0.5, "r²SCAN-D4": -0.6, "LC-ωPBE-D3(BJ)": 0.3, "CCSD(T)": -1.7, "ωB97M-V in C-PCM": -0.7}}, {"celsius": 160, "barrier_by_ωB97M-V_kJ_per_mol": 99.3, "log10_of_the_rate_per_second_with_1_mol_per_L_of_etchant": {"ωB97M-V": 1.0, "PBE0-D3(BJ)": 0.4, "r²SCAN-D4": 0.3, "LC-ωPBE-D3(BJ)": 1.1, "CCSD(T)": -0.6, "ωB97M-V in C-PCM": 0.3}}], "net_reaction": {"about": "That bond's reaction with the neutral reagent, between separate molecules in the continuum with no explicit water, each at 1 mol/L but for water, which is pure. Against eight measured equilibria, ωB97M-V's net reactions are 28 kJ/mol (109%) too favourable for the four in which HF replaces a borate's OH, and 6 (47%) off on average for the rest. Against the NBS tables (Wagman et al., J. Phys. Chem. Ref. Data 11, Suppl. 2, 1982), ωB97M-V in SMD hydrates a lone HF 14 kJ/mol (43%) too weakly, and a water 4 kJ/mol (16%) too strongly, which by itself makes the side with HF too high.", "smiles": "F[Si]([SiH3])([SiH3])[SiH3] + O >> F + O[Si]([SiH3])([SiH3])[SiH3]", "free_energy_at_25_C_kJ_per_mol": {"ωB97M-V": 31.5, "PBE0-D3(BJ)": 28.7, "r²SCAN-D4": 32.1, "LC-ωPBE-D3(BJ)": 29.7, "CCSD(T)": 30.8, "ωB97M-V in C-PCM": 28.6}, "energy_without_thermal_terms_by_ωB97M-V_kJ_per_mol": 39.8}, "starts_in_the_search": 11784, "series": ["Si–F, with H or SiH₃ on the centre, in which what changes is the number of SiH₃ groups on the centre", "Si(SiH₃)₃–F with each etchant"], "structures_ang": {"the separate cluster": ["F -0.665 1.652 -1.387", "Si -0.177 0.442 -0.370", "Si -0.262 -1.583 -1.567", "Si 2.020 0.928 0.317", "Si -1.659 0.408 1.457", "H 0.639 -1.534 -2.748", "H 0.185 -2.668 -0.656", "H -1.647 -1.870 -2.024", "H 2.937 0.975 -0.852", "H 2.462 -0.149 1.241", "H 2.073 2.232 1.028", "H -1.228 -0.676 2.378", "H -1.630 1.705 2.182", "H -3.047 0.138 1.001"], "the reactants' complex": ["Si -0.091 -1.183 -1.495", "Si 1.459 -0.080 -0.107", "Si 1.801 -1.223 1.922", "Si 3.476 0.376 -1.231", "F 0.782 1.400 0.287", "O -2.933 1.739 -1.529", "O -1.879 1.673 0.779", "O -2.420 -0.519 1.938", "H -0.465 -0.308 -2.636", "H 0.555 -2.419 -2.007", "H -1.315 -1.547 -0.737", "H 2.319 -2.578 1.605", "H 0.517 -1.345 2.660", "H 2.786 -0.502 2.770", "H 4.389 1.154 -0.355", "H 4.106 -0.925 -1.573", "H 3.215 1.143 -2.476", "H -3.829 2.114 -1.515", "H -3.031 0.858 -1.927", "H -2.095 0.770 1.248", "H -0.905 1.702 0.642", "H -2.325 1.680 -0.157", "H -2.382 -1.249 1.297", "H -1.737 -0.732 2.597"], "saddle 1": ["Si 2.105 -0.071 1.403", "Si 0.145 0.259 0.157", "Si -0.434 -1.316 -1.483", "Si -1.546 1.603 1.069", "F -0.711 -1.165 1.505", "O -0.098 -3.394 1.938", "O 0.862 1.612 -0.983", "O -0.832 2.584 -2.610", "H 3.270 0.577 0.744", "H 2.373 -1.527 1.536", "H 1.938 0.509 2.761", "H -0.003 -0.868 -2.834", "H 0.212 -2.620 -1.183", "H -1.907 -1.512 -1.492", "H -1.520 2.974 0.495", "H -2.873 0.995 0.794", "H -1.359 1.699 2.540", "H -0.489 -3.989 1.271", "H -0.395 -2.306 1.709", "H 0.870 -3.483 1.855", "H 0.222 2.036 -1.675", "H 1.710 1.443 -1.430", "H -0.623 2.410 -3.542", "H -0.915 3.550 -2.543"], "the products' complex": ["Si -1.049 -1.539 2.546", "Si -0.921 -0.519 0.429", "Si -2.459 -1.449 -1.088", "Si -1.166 1.815 0.558", "F 3.053 1.972 -1.356", "O 1.356 0.763 -2.489", "O 2.691 0.565 0.702", "O 0.667 -0.748 -0.204", "H -0.052 -0.937 3.469", "H -2.414 -1.338 3.098", "H -0.779 -2.996 2.428", "H -3.834 -1.259 -0.558", "H -2.199 -2.903 -1.260", "H -2.345 -0.778 -2.409", "H -2.516 2.111 1.103", "H -1.038 2.417 -0.795", "H -0.134 2.400 1.451", "H 0.599 1.323 -2.731", "H 2.283 1.474 -1.911", "H 1.025 0.149 -1.792", "H 3.453 -0.017 0.889", "H 1.905 -0.017 0.388", "H 2.932 1.175 -0.079", "H 0.939 -1.665 -0.389"]}, "run_times": ["search by a learned potential (OrbMol-v2) plus a model of solvation (24 atoms): 719 s on 32 vCPUs (AMD EPYC).", "convergence of saddles, with the descents to their ends, by B3LYP-D4 in C-PCM water, in PySCF, 3 runs (24 atoms): 570 to 2,113 s each on 8 vCPUs (AMD EPYC, Intel Xeon).", "relaxation of the lowest candidates by B3LYP-D4 in C-PCM water, in PySCF, 2 runs (24 atoms): 444 to 483 s each on 8 vCPUs (AMD EPYC, Intel Xeon).", "vibrations by B3LYP-D4 in C-PCM water, in PySCF, 5 runs (14 to 24 atoms): 125 to 558 s each on 16 vCPUs (AMD EPYC).", "search by a learned potential (OrbMol-v2) plus a model of solvation, 3 runs (10 to 15 atoms): 19 to 163 s each on 16 vCPUs (AMD EPYC).", "relaxation of the lowest candidates by B3LYP-D4 in C-PCM water, in PySCF, 5 runs (2 to 15 atoms): 12 to 128 s each on 4 vCPUs (AMD EPYC, Intel Xeon).", "vibrations by B3LYP-D4 in C-PCM water, in PySCF, 3 runs (2 to 10 atoms): 7 to 80 s each on 4 vCPUs (AMD EPYC).", "search by a learned potential (OrbMol-v2) plus a model of solvation, 2 runs (2 to 3 atoms): 10 to 11 s each on 4 vCPUs (AMD EPYC).", "def2-TZVPD single points in PySCF, in four functionals in SMD water, and in ωB97M-V also in C-PCM and a vacuum, 8 runs (2 to 24 atoms): 11 to 541 s each on 4 vCPUs (AMD EPYC, Intel Xeon)."]}